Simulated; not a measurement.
{"formula": "GaAlBr4", "space_group": "Pnna", "property": "electric field gradients and quadrupole couplings", "method": {"name": "r²SCAN+rVV10", "program": "dft", "known_error": "In our tests on 74 crystals, 83 quadrupole couplings of various elements lay typically 10% from the measured ones, and within 25% four times in five, though small ones can be far off."}, "notes": ["The gradients are for atoms at rest. Vzz is the tensor's principal value of largest size. A coupling is the size of eQVzz/h, for the isotope's tabulated quadrupole moment Q (Stone, IAEA, INDC(NDS)-0833, 2021). A site's number counts its element's sites in the structure's order.", "The remaining notes are on the crystal's structure and ground state.", "The gap of a halide in r²SCAN+rVV10 is typically 25 to 35% too narrow, by our tests."], "structure": {"cell": {"a": 7.502, "b": 9.853, "c": 9.952}, "sites": [["Ga", "4d", 0.1395, 0.25, 0.25], ["Al", "4c", 0.25, 0, 0.6813], ["Br", "8e", 0.0034, 0.0443, 0.8138], ["Br", "8e", 0.1674, 0.6838, 0.9496]], "relaxed_in": "r²SCAN+rVV10", "starting_structure": "a guess, made by putting other elements into another crystal's structure, and relaxing or resizing it with learned potentials"}, "values": {"sites": {"Ga": {"Vzz_1e21_V_per_m2": 0.84, "asymmetry": 0.15, "isotope": "69Ga", "quadrupole_coupling_size_MHz": 3.47, "highest_NQR_line_MHz": 1.74}, "Al": {"Vzz_1e21_V_per_m2": -0.54, "asymmetry": 0.26, "isotope": "27Al", "quadrupole_coupling_size_MHz": 1.93, "highest_NQR_line_MHz": 0.571}, "Br1": {"Vzz_1e21_V_per_m2": 26.0, "asymmetry": 0.32, "Vzz_axis": "towards a neighbouring Al", "isotope": "79Br", "quadrupole_coupling_size_MHz": 194, "highest_NQR_line_MHz": 98.7}, "Br2": {"Vzz_1e21_V_per_m2": 24.3, "asymmetry": 0.6, "Vzz_axis": "towards a neighbouring Al", "isotope": "79Br", "quadrupole_coupling_size_MHz": 181, "highest_NQR_line_MHz": 95.9}}}, "ground_state": {"method": "r²SCAN+rVV10", "program": "dft", "energy_above_hull_meV_per_atom": 5, "magnetic_order": "none"}, "notes_on_the_results": {"notes": ["By Löwdin's projections, Br1's p orbital along the axis of Vzz holds 1.62 electrons, and the two across it 1.86 each on average; Br2's p orbital along the axis of Vzz holds 1.62 electrons, and the two across it 1.85 each on average. These counts move charge from anions to cations, so they compare only between sites with like neighbours, and to about 0.03 electron. In our tests such counts followed large changes of a gradient, but not always those of about 10%.", "The remaining notes are on the crystal's structure and ground state.", "The crystal's relaxation began in space group P2_1/c with 24 atoms in the primitive cell, and ended within 0.03 Å of the higher symmetry of space group Pnna.", "The crystal's strongest bonds, judged by their lengths, formed chains before its relaxation, and now form a three-dimensional network."]}, "run_times": {"this_property": ["r²SCAN+rVV10 single point with electric field gradients (24 atoms, 54 k-points): 13 s on 16 vCPUs (AMD EPYC).", "r²SCAN+rVV10 single point (24 atoms, 54 k-points): 28 s on 16 vCPUs (AMD EPYC).", "Together these used 11 vCPU-minutes."]}}